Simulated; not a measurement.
{"formula": "Ni5InSb", "space_group": "P4/mmm", "property": "electric field gradients and quadrupole couplings", "method": {"name": "r²SCAN", "program": "our DFT code", "known_error": "In our tests on 74 crystals, 83 quadrupole couplings of various elements lay typically 10% from the measured ones, and within 25% four times in five, though small ones can be far off."}, "notes": ["The gradients are for atoms at rest. Vzz is the tensor's principal value of largest size. A coupling is the size of eQVzz/h, for the isotope's tabulated quadrupole moment Q (Stone, IAEA, INDC(NDS)-0833, 2021). A site's number counts its element's sites in the structure's order.", "Spin–orbit coupling is left out, which can move the gradients at and beside In and Sb. In our tests it moved some heavy elements' by next to nothing, and Bi's in Bi₂Se₃ by over half."], "caution": "Some of these results are doubtful; see the notes after them.", "structure": {"cell": {"a": 3.732, "c": 6.987}, "sites": [["Ni", "1a", 0, 0, 0], ["Ni", "4i", 0, 0.5, 0.2589], ["In", "1c", 0.5, 0.5, 0], ["Sb", "1b", 0, 0, 0.5]], "relaxed_in": "r²SCAN", "starting_structure": "a calculated one from the Open Quantum Materials Database"}, "values": {"sites": {"Ni1": {"Vzz_1e21_V_per_m2": -1.92, "asymmetry": 0.0, "isotope": "61Ni", "quadrupole_coupling_size_MHz": 7.51, "highest_NQR_line_MHz": 3.75}, "Ni2": {"Vzz_1e21_V_per_m2": 2.63, "asymmetry": 0.66, "isotope": "61Ni", "quadrupole_coupling_size_MHz": 10.3, "highest_NQR_line_MHz": 5.51}, "In": {"Vzz_1e21_V_per_m2": -2.84, "asymmetry": 0.0, "isotope": "115In", "quadrupole_coupling_size_MHz": 52.9, "highest_NQR_line_MHz": 8.82}, "Sb": {"Vzz_1e21_V_per_m2": -3.17, "asymmetry": 0.0, "Vzz_axis": "along c", "isotope": "121Sb", "quadrupole_coupling_size_MHz": 41.7, "highest_NQR_line_MHz": 12.5}}}, "ground_state": {"method": "r²SCAN", "program": "our DFT code", "energy_above_hull_meV_per_atom": 94, "magnetic_order": "none"}, "notes_on_the_results": {"notes": ["By Löwdin's projections, Sb's p orbital along the axis of Vzz holds 1.26 electrons, and the two across it 1.23 each on average. These counts move charge from anions to cations, so they compare only between sites with like neighbours, and to about 0.03 electron. In our tests an imbalance of under 0.2 electron followed the gradient poorly.", "The gradient at Ni1 and Ni2 is less sure than the known error says. In our repeats of gradients over 0.3 × 10²¹ V/m² that passed our other checks, our DFT code's and VASP's sizes differed by over a quarter at 17 of 48 sites of Ni and 12 of 44 of Ir, against 4% of all others.", "At Ni1, Ni2 and In, a coarser mesh of k-points may change the gradient by up to a quarter, or by 0.04 × 10²¹ V/m² where it is small."]}, "run_times": {"this_property": ["Our DFT code, r²SCAN single point with electric field gradients (7 atoms, 3,872 k-points): 15 s on 16 vCPUs (AMD EPYC).", "Our DFT code, r²SCAN single point with electric field gradients (7 atoms, 1,960 k-points): 25 s on 4 vCPUs (AMD EPYC).", "Our DFT code, r²SCAN single point (7 atoms, 968 k-points): 21 s on 4 vCPUs (AMD EPYC).", "Together these used 7.1 vCPU-minutes."]}}